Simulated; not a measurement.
{"material": "amorphous Ca₀.₈Si₀.₂O₁.₀₃N₀.₁₁ on 4H-SiC", "family": "amorphous insulators on GaN and silicon carbide", "design": {"channel": "4H-SiC", "host": "Ca", "guest": "Si", "share": 0.2, "nitrogen": 0.1}, "what": "one periodic stack of amorphous Ca₀.₈Si₀.₂O₁.₀₃N₀.₁₁ and 4H-SiC(0001), with two interfaces", "formula": "Ca40C120H24N6O63Si130", "method": "Quenched from the melt with the learned potential PET-MAD, and partly relaxed in r²SCAN with the channel's inner planes held. The barriers use this stack's line-up, HSE06 edges for the channel, and dielectric-dependent PBE0 edges for the vibrating glass. The channel is two mirrored halves, whose backs are capped with hydrogen and face each other across a gap.", "check_against_measurements": {"summary": "Barriers for holes were compared with 18 photoemission values from three groups, mostly of simple oxides on GaN. A change of insulator within one group's values was 0.63 eV off, against 1.03 eV for predicting no change, but among the metal oxides alone it was hardly better than predicting no change. Barriers for electrons failed the same check (1.6 eV off, no better than no change), and oxynitrides, the interface's own dipole and the other properties are unchecked.", "properties": {"barrier for holes": {"bar": "missed, with an error in a change of 0.63 eV, where 0.5 was allowed and predicting no change gives 1.03", "least_change_taken_as_resolved": "0.65 eV"}}, "failed": {"barrier for electrons": "an error in a change of 1.63 eV, against a bar of 0.50 and 1.60 for predicting no change"}}, "caveats": ["By our own rule, a cell is partly crystallised if its cations' strongest Bragg peak is over half a perfect crystal's. Glassy ones have 0.15 to 0.4 of it, and some lie between.", "The hybrid's gaps of these glasses can miss those of real films by about 2 eV either way. Silica's is 9.9 eV against a measured 8.9 (Afanas'ev and Stesmans, 2000), and MgO's barriers on GaN are 2.3 eV for holes and 0.1 for electrons, against a measured 1.2 and 2.8 (Supardan and colleagues, 2019)."], "caution": "Some of these results are doubtful; see the notes after them.", "quench_ps": 13.8, "partly_crystallised": false, "strongest_bragg_peak_of_the_cations": 0.186, "barriers_ev": {"electrons": 0.966, "holes": 0.335}, "r2scan_gap_at_one_k_point_ev": 0.932, "largest_force_left_ev_angstrom": 0.323, "structure_from_learned_potential": {"lattice_angstrom": [[9.228, 5.328, 0.0], [-9.228, 5.328, 0.0], [0.0, 0.0, 49.701]], "sites_fractional": [["Si", 0.0029, 0.5031, 0.5535], ["Si", 0.17, 0.8345, 0.5494], ["Si", 0.001, 0.0013, 0.5469], ["Si", 0.1679, 0.3358, 0.5482], ["Si", 0.3353, 0.669, 0.5537], ["Si", 0.3305, 0.1665, 0.5527], ["Si", 0.5014, 0.5056, 0.5535], ["Si", 0.672, 0.8427, 0.5531], ["Si", 0.4982, 0.0002, 0.5526], ["Si", 0.6698, 0.3363, 0.5539], ["Si", 0.8378, 0.6732, 0.5537], ["Si", 0.838, 0.1722, 0.5507], ["C", 0.1693, 0.6676, 0.5393], ["C", 0.3341, 0.0037, 0.5387], ["C", 0.1696, 0.1696, 0.5377], ["C", 0.3368, 0.5047, 0.539], ["C", 0.5008, 0.8347, 0.5398], ["C", 0.4999, 0.3347, 0.541], ["C", 0.6698, 0.6711, 0.5404], ["C", 0.8356, 0.0045, 0.5375], ["C", 0.6668, 0.1689, 0.5396], ["C", 0.8351, 0.5036, 0.5406], ["C", 0.0017, 0.8328, 0.5372], ["C", 0.0022, 0.3391, 0.5379], ["Si", 0.1671, 0.6664, 0.5011], ["Si", 0.3338, 0.0011, 0.5008], ["Si", 0.1679, 0.1677, 0.4999], ["Si", 0.3342, 0.5013, 0.5009], ["Si", 0.4999, 0.8332, 0.5015], ["Si", 0.5002, 0.3335, 0.5018], ["Si", 0.6672, 0.6673, 0.5018], ["Si", 0.8326, 0.0002, 0.5002], ["Si", 0.6663, 0.1671, 0.5014], ["Si", 0.8335, 0.5006, 0.5018], ["Si", 0.9995, 0.8318, 0.5], ["Si", 0.0004, 0.3347, 0.5004], ["C", 0.1667, 0.5, 0.4882], ["C", 0.3333, 0.8333, 0.4882], ["C", 0.1667, 1.0, 0.4882], ["C", 0.3333, 0.3333, 0.4882], ["C", 0.5, 0.6667, 0.4882], ["C", 0.5, 0.1667, 0.4882], ["C", 0.6667, 0.5, 0.4882], ["C", 0.8333, 0.8333, 0.4882], ["C", 0.6667, 1.0, 0.4882], ["C", 0.8333, 0.3333, 0.4882], ["C", 0.0, 0.6667, 0.4882], ["C", 0.0, 0.1667, 0.4882], ["Si", 0.1667, 0.5, 0.4501], ["Si", 0.3333, 0.8333, 0.4501], ["Si", 0.1667, 1.0, 0.4501], ["Si", 0.3333, 0.3333, 0.4501], ["Si", 0.5, 0.6667, 0.4501], ["Si", 0.5, 0.1667, 0.4501], ["Si", 0.6667, 0.5, 0.4501], ["Si", 0.8333, 0.8333, 0.4501], ["Si", 0.6667, 1.0, 0.4501], ["Si", 0.8333, 0.3333, 0.4501], ["Si", 0.0, 0.6667, 0.4501], ["Si", 0.0, 0.1667, 0.4501], ["C", 0.1667, 0.6667, 0.4374], ["C", 0.3333, 0.0, 0.4374], ["C", 0.1667, 0.1667, 0.4374], ["C", 0.3333, 0.5, 0.4374], ["C", 0.5, 0.8333, 0.4374], ["C", 0.5, 0.3333, 0.4374], ["C", 0.6667, 0.6667, 0.4374], ["C", 0.8333, 0.0, 0.4374], ["C", 0.6667, 0.1667, 0.4374], ["C", 0.8333, 0.5, 0.4374], ["C", 0.0, 0.8333, 0.4374], ["C", 0.0, 0.3333, 0.4374], ["Si", 0.1667, 0.6667, 0.3994], ["Si", 0.3333, 0.0, 0.3994], ["Si", 0.1667, 0.1667, 0.3994], ["Si", 0.3333, 0.5, 0.3994], ["Si", 0.5, 0.8333, 0.3994], ["Si", 0.5, 0.3333, 0.3994], ["Si", 0.6667, 0.6667, 0.3994], ["Si", 0.8333, 0.0, 0.3994], ["Si", 0.6667, 0.1667, 0.3994], ["Si", 0.8333, 0.5, 0.3994], ["Si", 0.0, 0.8333, 0.3994], ["Si", 0.0, 0.3333, 0.3994], ["C", 1.0, 0.5, 0.3868], ["C", 0.1667, 0.8333, 0.3868], ["C", 0.0, 0.0, 0.3868], ["C", 0.1667, 0.3333, 0.3868], ["C", 0.3333, 0.6667, 0.3868], ["C", 0.3333, 0.1667, 0.3868], ["C", 0.5, 0.5, 0.3868], ["C", 0.6667, 0.8333, 0.3868], ["C", 0.5, 1.0, 0.3868], ["C", 0.6667, 0.3333, 0.3868], ["C", 0.8333, 0.6667, 0.3868], ["C", 0.8333, 0.1667, 0.3868], ["Si", 1.0, 0.5, 0.3487], ["Si", 0.1667, 0.8333, 0.3487], ["Si", 0.0, 0.0, 0.3487], ["Si", 0.1667, 0.3333, 0.3487], ["Si", 0.3333, 0.6667, 0.3487], ["Si", 0.3333, 0.1667, 0.3487], ["Si", 0.5, 0.5, 0.3487], ["Si", 0.6667, 0.8333, 0.3487], ["Si", 0.5, 1.0, 0.3487], ["Si", 0.6667, 0.3333, 0.3487], ["Si", 0.8333, 0.6667, 0.3487], ["Si", 0.8333, 0.1667, 0.3487], ["C", 0.1667, 0.6667, 0.3361], ["C", 0.3333, 0.0, 0.3361], ["C", 0.1667, 0.1667, 0.3361], ["C", 0.3333, 0.5, 0.3361], ["C", 0.5, 0.8333, 0.3361], ["C", 0.5, 0.3333, 0.3361], ["C", 0.6667, 0.6667, 0.3361], ["C", 0.8333, 0.0, 0.3361], ["C", 0.6667, 0.1667, 0.3361], ["C", 0.8333, 0.5, 0.3361], ["C", 0.0, 0.8333, 0.3361], ["C", 0.0, 0.3333, 0.3361], ["H", 0.1667, 0.6667, 0.3145], ["H", 0.3333, 0.0, 0.3145], ["H", 0.1667, 0.1667, 0.3145], ["H", 0.3333, 0.5, 0.3145], ["H", 0.5, 0.8333, 0.3145], ["H", 0.5, 0.3333, 0.3145], ["H", 0.6667, 0.6667, 0.3145], ["H", 0.8333, 0.0, 0.3145], ["H", 0.6667, 0.1667, 0.3145], ["H", 0.8333, 0.5, 0.3145], ["H", 0.0, 0.8333, 0.3145], ["H", 0.0, 0.3333, 0.3145], ["Si", 0.9998, 0.5022, 0.9992], ["Si", 0.1676, 0.8362, 0.9978], ["Si", 0.9982, 0.0011, 0.0016], ["Si", 0.1637, 0.3309, 0.0002], ["Si", 0.3324, 0.6677, 0.9975], ["Si", 0.3287, 0.169, 0.0005], ["Si", 0.5046, 0.5018, 0.9996], ["Si", 0.6673, 0.8328, 0.9989], ["Si", 0.5012, 0.0016, 0.9993], ["Si", 0.6682, 0.335, 0.0011], ["Si", 0.8317, 0.665, 0.0006], ["Si", 0.8339, 0.1683, 0.9976], ["C", 0.1676, 0.6693, 0.0119], ["C", 0.3339, 0.0029, 0.0118], ["C", 0.1647, 0.1652, 0.0149], ["C", 0.3352, 0.5005, 0.0111], ["C", 0.4994, 0.8335, 0.0118], ["C", 0.4992, 0.3334, 0.0126], ["C", 0.6665, 0.6669, 0.0133], ["C", 0.8315, 0.0015, 0.0125], ["C", 0.6679, 0.1679, 0.0121], ["C", 0.8336, 0.5006, 0.0136], ["C", 0.9989, 0.833, 0.0119], ["C", 0.9987, 0.3342, 0.0122], ["Si", 0.1672, 0.6674, 0.0498], ["Si", 0.3333, 0.0002, 0.0501], ["Si", 0.1663, 0.1667, 0.0516], ["Si", 0.3335, 0.5002, 0.0499], ["Si", 0.4996, 0.8332, 0.0499], ["Si", 0.4997, 0.3334, 0.0507], ["Si", 0.6664, 0.6667, 0.0507], ["Si", 0.8327, 0.0006, 0.0503], ["Si", 0.6673, 0.1667, 0.0503], ["Si", 0.8337, 0.5002, 0.0509], ["Si", 0.9999, 0.833, 0.0503], ["Si", 0.9998, 0.3332, 0.0502], ["C", 0.1667, 0.5, 0.0632], ["C", 0.3333, 0.8333, 0.0632], ["C", 0.1667, 1.0, 0.0632], ["C", 0.3333, 0.3333, 0.0632], ["C", 0.5, 0.6667, 0.0632], ["C", 0.5, 0.1667, 0.0632], ["C", 0.6667, 0.5, 0.0632], ["C", 0.8333, 0.8333, 0.0632], ["C", 0.6667, 1.0, 0.0632], ["C", 0.8333, 0.3333, 0.0632], ["C", 0.0, 0.6667, 0.0632], ["C", 0.0, 0.1667, 0.0632], ["Si", 0.1667, 0.5, 0.1013], ["Si", 0.3333, 0.8333, 0.1013], ["Si", 0.1667, 1.0, 0.1013], ["Si", 0.3333, 0.3333, 0.1013], ["Si", 0.5, 0.6667, 0.1013], ["Si", 0.5, 0.1667, 0.1013], ["Si", 0.6667, 0.5, 0.1013], ["Si", 0.8333, 0.8333, 0.1013], ["Si", 0.6667, 1.0, 0.1013], ["Si", 0.8333, 0.3333, 0.1013], ["Si", 0.0, 0.6667, 0.1013], ["Si", 0.0, 0.1667, 0.1013], ["C", 0.1667, 0.6667, 0.114], ["C", 0.3333, 0.0, 0.114], ["C", 0.1667, 0.1667, 0.114], ["C", 0.3333, 0.5, 0.114], ["C", 0.5, 0.8333, 0.114], ["C", 0.5, 0.3333, 0.114], ["C", 0.6667, 0.6667, 0.114], ["C", 0.8333, 0.0, 0.114], ["C", 0.6667, 0.1667, 0.114], ["C", 0.8333, 0.5, 0.114], ["C", 0.0, 0.8333, 0.114], ["C", 0.0, 0.3333, 0.114], ["Si", 0.1667, 0.6667, 0.152], ["Si", 0.3333, 0.0, 0.152], ["Si", 0.1667, 0.1667, 0.152], ["Si", 0.3333, 0.5, 0.152], ["Si", 0.5, 0.8333, 0.152], ["Si", 0.5, 0.3333, 0.152], ["Si", 0.6667, 0.6667, 0.152], ["Si", 0.8333, 0.0, 0.152], ["Si", 0.6667, 0.1667, 0.152], ["Si", 0.8333, 0.5, 0.152], ["Si", 0.0, 0.8333, 0.152], ["Si", 0.0, 0.3333, 0.152], ["C", 1.0, 0.5, 0.1645], ["C", 0.1667, 0.8333, 0.1645], ["C", 0.0, 0.0, 0.1645], ["C", 0.1667, 0.3333, 0.1645], ["C", 0.3333, 0.6667, 0.1645], ["C", 0.3333, 0.1667, 0.1645], ["C", 0.5, 0.5, 0.1645], ["C", 0.6667, 0.8333, 0.1645], ["C", 0.5, 1.0, 0.1645], ["C", 0.6667, 0.3333, 0.1645], ["C", 0.8333, 0.6667, 0.1645], ["C", 0.8333, 0.1667, 0.1645], ["Si", 1.0, 0.5, 0.2026], ["Si", 0.1667, 0.8333, 0.2026], ["Si", 0.0, 0.0, 0.2026], ["Si", 0.1667, 0.3333, 0.2026], ["Si", 0.3333, 0.6667, 0.2026], ["Si", 0.3333, 0.1667, 0.2026], ["Si", 0.5, 0.5, 0.2026], ["Si", 0.6667, 0.8333, 0.2026], ["Si", 0.5, 1.0, 0.2026], ["Si", 0.6667, 0.3333, 0.2026], ["Si", 0.8333, 0.6667, 0.2026], ["Si", 0.8333, 0.1667, 0.2026], ["C", 0.1667, 0.6667, 0.2153], ["C", 0.3333, 0.0, 0.2153], ["C", 0.1667, 0.1667, 0.2153], ["C", 0.3333, 0.5, 0.2153], ["C", 0.5, 0.8333, 0.2153], ["C", 0.5, 0.3333, 0.2153], ["C", 0.6667, 0.6667, 0.2153], ["C", 0.8333, 0.0, 0.2153], ["C", 0.6667, 0.1667, 0.2153], ["C", 0.8333, 0.5, 0.2153], ["C", 0.0, 0.8333, 0.2153], ["C", 0.0, 0.3333, 0.2153], ["H", 0.1667, 0.6667, 0.2369], ["H", 0.3333, 0.0, 0.2369], ["H", 0.1667, 0.1667, 0.2369], ["H", 0.3333, 0.5, 0.2369], ["H", 0.5, 0.8333, 0.2369], ["H", 0.5, 0.3333, 0.2369], ["H", 0.6667, 0.6667, 0.2369], ["H", 0.8333, 0.0, 0.2369], ["H", 0.6667, 0.1667, 0.2369], ["H", 0.8333, 0.5, 0.2369], ["H", 0.0, 0.8333, 0.2369], ["H", 0.0, 0.3333, 0.2369], ["Ca", 0.7505, 0.5671, 0.68], ["O", 0.5452, 0.0163, 0.8465], ["Ca", 0.2502, 0.0674, 0.7812], ["Ca", 0.3471, 0.8299, 0.6169], ["Si", 0.8377, 0.7246, 0.7699], ["O", 0.7148, 0.0113, 0.6867], ["Ca", 0.5874, 0.0601, 0.7466], ["Ca", 0.5094, 0.1984, 0.8298], ["Ca", 0.4529, 0.9109, 0.6858], ["O", 0.7836, 0.8992, 0.6436], ["O", 0.1684, 0.8218, 0.903], ["O", 0.8126, 0.8653, 0.8986], ["O", 0.4801, 0.9945, 0.5848], ["O", 0.9293, 0.9895, 0.8373], ["Si", 0.0246, 0.8568, 0.5936], ["O", 0.0175, 0.0321, 0.9688], ["Ca", 0.4604, 0.3048, 0.8949], ["O", 0.1577, 0.2279, 0.6192], ["O", 0.5245, 0.3827, 0.7062], ["O", 0.5311, 0.5026, 0.9663], ["O", 0.1624, 0.8409, 0.5831], ["O", 0.6903, 0.7404, 0.764], ["O", 0.3247, 0.6586, 0.5865], ["O", 0.814, 0.6432, 0.9678], ["O", 0.6952, 0.4864, 0.9229], ["O", 0.3611, 0.5167, 0.7523], ["Ca", 0.0519, 0.1916, 0.7393], ["O", 0.0486, 0.3742, 0.7188], ["Ca", 0.1545, 0.6662, 0.9382], ["O", 0.1087, 0.0846, 0.7054], ["O", 0.0174, 0.9941, 0.5796], ["Ca", 0.5118, 0.3574, 0.6131], ["O", 0.2579, 0.4342, 0.8438], ["Ca", 0.5583, 0.4684, 0.7544], ["O", 0.0941, 0.9498, 0.622], ["Ca", 0.6974, 0.6207, 0.8841], ["Ca", 0.0595, 0.6207, 0.8758], ["O", 0.982, 0.6508, 0.6568], ["Ca", 0.9866, 0.9318, 0.669], ["Si", 0.151, 0.2048, 0.9614], ["Ca", 0.8176, 0.9833, 0.9357], ["O", 0.3895, 0.6585, 0.8104], ["O", 0.5851, 0.3841, 0.857], ["Ca", 0.6626, 0.7026, 0.6148], ["O", 0.5071, 0.011, 0.9668], ["Ca", 0.6023, 0.532, 0.8245], ["O", 0.4999, 0.1227, 0.7054], ["O", 0.8436, 0.7829, 0.698], ["O", 0.4781, 0.8103, 0.7234], ["Ca", 0.3194, 0.1531, 0.6862], ["N", 0.5399, 0.674, 0.8549], ["O", 0.9167, 0.7, 0.8606], ["Ca", 0.2707, 0.5742, 0.7159], ["Ca", 0.7062, 0.9241, 0.8627], ["Ca", 0.037, 0.8389, 0.7241], ["N", 0.5729, 0.9197, 0.9172], ["Ca", 0.5031, 0.6838, 0.9349], ["O", 0.423, 0.954, 0.7777], ["Ca", 0.8889, 0.017, 0.79], ["O", 0.6741, 0.3396, 0.587], ["O", 0.2839, 0.6961, 0.8561], ["N", 0.8349, 0.1775, 0.6419], ["O", 0.4957, 0.5118, 0.5861], ["O", 0.1709, 0.8472, 0.9657], ["Ca", 0.6675, 0.1461, 0.6093], ["Ca", 0.4753, 0.7452, 0.7675], ["Ca", 0.162, 0.433, 0.6041], ["O", 0.4392, 0.5089, 0.9043], ["O", 0.0109, 0.501, 0.586], ["Ca", 0.2829, 0.4178, 0.7926], ["O", 0.9922, 0.5012, 0.9671], ["Ca", 0.9123, 0.0688, 0.6108], ["O", 0.6919, 0.8687, 0.5849], ["O", 0.5546, 0.9454, 0.6419], ["O", 0.6716, 0.3549, 0.9681], ["Ca", 0.4004, 0.9183, 0.8827], ["O", 0.2456, 0.0072, 0.824], ["N", 0.8675, 0.7046, 0.5887], ["O", 0.094, 0.6587, 0.7068], ["O", 0.3306, 0.6618, 0.9651], ["O", 0.117, 0.1931, 0.7857], ["N", 0.9988, 0.8833, 0.7715], ["Si", 0.5224, 0.0206, 0.9339], ["Si", 0.3677, 0.6128, 0.8432], ["Ca", 0.9874, 0.8169, 0.8215], ["O", 0.6744, 0.5243, 0.6375], ["Ca", 0.9121, 0.4681, 0.7341], ["O", 0.8348, 0.1713, 0.9651], ["Ca", 0.3646, 0.8687, 0.8188], ["O", 0.3505, 0.1615, 0.6384], ["O", 0.7992, 0.6365, 0.7986], ["Ca", 0.868, 0.5285, 0.618], ["Si", 0.722, 0.0077, 0.6538], ["O", 0.4509, 0.3415, 0.7964], ["O", 0.7626, 0.3691, 0.6967], ["Si", 0.2273, 0.1255, 0.6164], ["O", 0.2176, 0.1628, 0.8807], ["Ca", 0.7229, 0.8701, 0.7214], ["Ca", 0.2223, 0.0114, 0.9303], ["Si", 0.6764, 0.4994, 0.954], ["Ca", 0.1722, 0.1779, 0.8372], ["O", 0.8537, 0.1862, 0.5826], ["Ca", 0.8895, 0.2611, 0.6852], ["O", 0.2596, 0.706, 0.6618], ["O", 0.0452, 0.4675, 0.9085], ["Si", 0.1277, 0.722, 0.6756], ["O", 0.8369, 0.6204, 0.7456], ["O", 0.3124, 0.1583, 0.5864], ["O", 0.1917, 0.8979, 0.6799], ["O", 0.6743, 0.8251, 0.967], ["N", 0.4601, 0.1118, 0.918], ["O", 0.2984, 0.1841, 0.968], ["Ca", 0.8529, 0.3498, 0.9353], ["O", 0.65, 0.3028, 0.7444], ["Ca", 0.0203, 0.9233, 0.8793], ["Ca", 0.2019, 0.3727, 0.8944], ["Si", 0.6076, 0.2932, 0.7127], ["O", 0.8052, 0.0644, 0.7506], ["O", 0.1282, 0.2103, 0.9303]]}, "structure_after_r2scan": {"lattice_angstrom": [[9.228, 5.328, 0.0], [-9.228, 5.328, 0.0], [0.0, 0.0, 49.701]], "sites_fractional": [["Si", 0.0024, 0.5033, 0.5537], ["Si", 0.1684, 0.8347, 0.5497], ["Si", 0.9976, 0.9995, 0.5468], ["Si", 0.1667, 0.3353, 0.5437], ["Si", 0.3338, 0.6697, 0.5538], ["Si", 0.3309, 0.1656, 0.5525], ["Si", 0.5022, 0.5041, 0.5534], ["Si", 0.6699, 0.8408, 0.5531], ["Si", 0.497, 0.999, 0.5525], ["Si", 0.6691, 0.3343, 0.5539], ["Si", 0.8362, 0.6724, 0.5536], ["Si", 0.8347, 0.1683, 0.5511], ["C", 0.1679, 0.6676, 0.5394], ["C", 0.3329, 0.0028, 0.5388], ["C", 0.1683, 0.1686, 0.5379], ["C", 0.3352, 0.5031, 0.5396], ["C", 0.4996, 0.8336, 0.5397], ["C", 0.4996, 0.3337, 0.5409], ["C", 0.6683, 0.67, 0.5403], ["C", 0.8336, 0.0029, 0.5375], ["C", 0.666, 0.1675, 0.5396], ["C", 0.8345, 0.5026, 0.5408], ["C", 0.0007, 0.8328, 0.5372], ["C", 0.0007, 0.3373, 0.5385], ["Si", 0.1669, 0.6669, 0.5012], ["Si", 0.334, 0.0009, 0.5008], ["Si", 0.1676, 0.1668, 0.4995], ["Si", 0.3345, 0.5016, 0.5004], ["Si", 0.4997, 0.8333, 0.5016], ["Si", 0.5006, 0.3332, 0.5018], ["Si", 0.6674, 0.6671, 0.5018], ["Si", 0.8318, 0.9996, 0.5003], ["Si", 0.6659, 0.1664, 0.5015], ["Si", 0.8334, 0.5009, 0.5019], ["Si", 0.999, 0.8315, 0.5], ["Si", 0.9994, 0.3343, 0.5], ["C", 0.1667, 0.5, 0.4882], ["C", 0.3333, 0.8333, 0.4882], ["C", 0.1667, 1.0, 0.4882], ["C", 0.3333, 0.3333, 0.4882], ["C", 0.5, 0.6667, 0.4882], ["C", 0.5, 0.1667, 0.4882], ["C", 0.6667, 0.5, 0.4882], ["C", 0.8333, 0.8333, 0.4882], ["C", 0.6667, 1.0, 0.4882], ["C", 0.8333, 0.3333, 0.4882], ["C", 0.0, 0.6667, 0.4882], ["C", 0.0, 0.1667, 0.4882], ["Si", 0.1667, 0.5, 0.4501], ["Si", 0.3333, 0.8333, 0.4501], ["Si", 0.1667, 1.0, 0.4501], ["Si", 0.3333, 0.3333, 0.4501], ["Si", 0.5, 0.6667, 0.4501], ["Si", 0.5, 0.1667, 0.4501], ["Si", 0.6667, 0.5, 0.4501], ["Si", 0.8333, 0.8333, 0.4501], ["Si", 0.6667, 1.0, 0.4501], ["Si", 0.8333, 0.3333, 0.4501], ["Si", 0.0, 0.6667, 0.4501], ["Si", 0.0, 0.1667, 0.4501], ["C", 0.1667, 0.6667, 0.4374], ["C", 0.3333, 0.0, 0.4374], ["C", 0.1667, 0.1667, 0.4374], ["C", 0.3333, 0.5, 0.4374], ["C", 0.5, 0.8333, 0.4374], ["C", 0.5, 0.3333, 0.4374], ["C", 0.6667, 0.6667, 0.4374], ["C", 0.8333, 0.0, 0.4374], ["C", 0.6667, 0.1667, 0.4374], ["C", 0.8333, 0.5, 0.4374], ["C", 0.0, 0.8333, 0.4374], ["C", 0.0, 0.3333, 0.4374], ["Si", 0.1667, 0.6667, 0.3994], ["Si", 0.3333, 0.0, 0.3994], ["Si", 0.1667, 0.1667, 0.3994], ["Si", 0.3333, 0.5, 0.3994], ["Si", 0.5, 0.8333, 0.3994], ["Si", 0.5, 0.3333, 0.3994], ["Si", 0.6667, 0.6667, 0.3994], ["Si", 0.8333, 0.0, 0.3994], ["Si", 0.6667, 0.1667, 0.3994], ["Si", 0.8333, 0.5, 0.3994], ["Si", 0.0, 0.8333, 0.3994], ["Si", 0.0, 0.3333, 0.3994], ["C", 1.0, 0.5, 0.3868], ["C", 0.1667, 0.8333, 0.3868], ["C", 0.0, 0.0, 0.3868], ["C", 0.1667, 0.3333, 0.3868], ["C", 0.3333, 0.6667, 0.3868], ["C", 0.3333, 0.1667, 0.3868], ["C", 0.5, 0.5, 0.3868], ["C", 0.6667, 0.8333, 0.3868], ["C", 0.5, 1.0, 0.3868], ["C", 0.6667, 0.3333, 0.3868], ["C", 0.8333, 0.6667, 0.3868], ["C", 0.8333, 0.1667, 0.3868], ["Si", 1.0, 0.5, 0.3487], ["Si", 0.1667, 0.8333, 0.3487], ["Si", 0.0, 0.0, 0.3487], ["Si", 0.1667, 0.3333, 0.3487], ["Si", 0.3333, 0.6667, 0.3487], ["Si", 0.3333, 0.1667, 0.3487], ["Si", 0.5, 0.5, 0.3487], ["Si", 0.6667, 0.8333, 0.3487], ["Si", 0.5, 1.0, 0.3487], ["Si", 0.6667, 0.3333, 0.3487], ["Si", 0.8333, 0.6667, 0.3487], ["Si", 0.8333, 0.1667, 0.3487], ["C", 0.1667, 0.6667, 0.3361], ["C", 0.3333, 0.0, 0.3361], ["C", 0.1667, 0.1667, 0.3361], ["C", 0.3333, 0.5, 0.3361], ["C", 0.5, 0.8333, 0.3361], ["C", 0.5, 0.3333, 0.3361], ["C", 0.6667, 0.6667, 0.3361], ["C", 0.8333, 0.0, 0.3361], ["C", 0.6667, 0.1667, 0.3361], ["C", 0.8333, 0.5, 0.3361], ["C", 0.0, 0.8333, 0.3361], ["C", 0.0, 0.3333, 0.3361], ["H", 0.1667, 0.6667, 0.3145], ["H", 0.3333, 0.0, 0.3145], ["H", 0.1667, 0.1667, 0.3145], ["H", 0.3333, 0.5, 0.3145], ["H", 0.5, 0.8333, 0.3145], ["H", 0.5, 0.3333, 0.3145], ["H", 0.6667, 0.6667, 0.3145], ["H", 0.8333, 0.0, 0.3145], ["H", 0.6667, 0.1667, 0.3145], ["H", 0.8333, 0.5, 0.3145], ["H", 0.0, 0.8333, 0.3145], ["H", 0.0, 0.3333, 0.3145], ["Si", 0.9982, 0.4987, 0.9996], ["Si", 0.1666, 0.8326, 0.9982], ["Si", 0.9998, 0.0013, 0.001], ["Si", 0.1647, 0.3298, 0.001], ["Si", 0.3319, 0.6649, 0.9979], ["Si", 0.3303, 0.1664, 0.0015], ["Si", 0.5015, 0.4992, 0.0007], ["Si", 0.6656, 0.8296, 0.9993], ["Si", 0.5003, 0.9988, 0.9992], ["Si", 0.6667, 0.3325, 0.0016], ["Si", 0.83, 0.6623, 0.0003], ["Si", 0.8328, 0.1654, 0.9979], ["C", 0.1665, 0.6662, 0.0117], ["C", 0.3335, 0.9997, 0.0117], ["C", 0.1649, 0.1634, 0.015], ["C", 0.3342, 0.4993, 0.0116], ["C", 0.4987, 0.8316, 0.0116], ["C", 0.4991, 0.3319, 0.0131], ["C", 0.6658, 0.6649, 0.0132], ["C", 0.8318, 0.999, 0.0119], ["C", 0.6667, 0.1654, 0.0118], ["C", 0.833, 0.4989, 0.0134], ["C", 0.9981, 0.8318, 0.0112], ["C", 0.998, 0.3315, 0.0121], ["Si", 0.167, 0.6668, 0.0499], ["Si", 0.3333, 0.9996, 0.0502], ["Si", 0.1659, 0.1661, 0.0517], ["Si", 0.3334, 0.5, 0.0503], ["Si", 0.4994, 0.8328, 0.0499], ["Si", 0.4997, 0.3331, 0.051], ["Si", 0.6665, 0.6664, 0.0508], ["Si", 0.8329, 0.0001, 0.0502], ["Si", 0.6671, 0.1663, 0.0503], ["Si", 0.8336, 0.5, 0.0509], ["Si", 0.9994, 0.8327, 0.0501], ["Si", 0.9995, 0.3326, 0.0503], ["C", 0.1667, 0.5, 0.0632], ["C", 0.3333, 0.8333, 0.0632], ["C", 0.1667, 1.0, 0.0632], ["C", 0.3333, 0.3333, 0.0632], ["C", 0.5, 0.6667, 0.0632], ["C", 0.5, 0.1667, 0.0632], ["C", 0.6667, 0.5, 0.0632], ["C", 0.8333, 0.8333, 0.0632], ["C", 0.6667, 1.0, 0.0632], ["C", 0.8333, 0.3333, 0.0632], ["C", 0.0, 0.6667, 0.0632], ["C", 0.0, 0.1667, 0.0632], ["Si", 0.1667, 0.5, 0.1013], ["Si", 0.3333, 0.8333, 0.1013], ["Si", 0.1667, 1.0, 0.1013], ["Si", 0.3333, 0.3333, 0.1013], ["Si", 0.5, 0.6667, 0.1013], ["Si", 0.5, 0.1667, 0.1013], ["Si", 0.6667, 0.5, 0.1013], ["Si", 0.8333, 0.8333, 0.1013], ["Si", 0.6667, 1.0, 0.1013], ["Si", 0.8333, 0.3333, 0.1013], ["Si", 0.0, 0.6667, 0.1013], ["Si", 0.0, 0.1667, 0.1013], ["C", 0.1667, 0.6667, 0.114], ["C", 0.3333, 0.0, 0.114], ["C", 0.1667, 0.1667, 0.114], ["C", 0.3333, 0.5, 0.114], ["C", 0.5, 0.8333, 0.114], ["C", 0.5, 0.3333, 0.114], ["C", 0.6667, 0.6667, 0.114], ["C", 0.8333, 0.0, 0.114], ["C", 0.6667, 0.1667, 0.114], ["C", 0.8333, 0.5, 0.114], ["C", 0.0, 0.8333, 0.114], ["C", 0.0, 0.3333, 0.114], ["Si", 0.1667, 0.6667, 0.152], ["Si", 0.3333, 0.0, 0.152], ["Si", 0.1667, 0.1667, 0.152], ["Si", 0.3333, 0.5, 0.152], ["Si", 0.5, 0.8333, 0.152], ["Si", 0.5, 0.3333, 0.152], ["Si", 0.6667, 0.6667, 0.152], ["Si", 0.8333, 0.0, 0.152], ["Si", 0.6667, 0.1667, 0.152], ["Si", 0.8333, 0.5, 0.152], ["Si", 0.0, 0.8333, 0.152], ["Si", 0.0, 0.3333, 0.152], ["C", 1.0, 0.5, 0.1645], ["C", 0.1667, 0.8333, 0.1645], ["C", 0.0, 0.0, 0.1645], ["C", 0.1667, 0.3333, 0.1645], ["C", 0.3333, 0.6667, 0.1645], ["C", 0.3333, 0.1667, 0.1645], ["C", 0.5, 0.5, 0.1645], ["C", 0.6667, 0.8333, 0.1645], ["C", 0.5, 1.0, 0.1645], ["C", 0.6667, 0.3333, 0.1645], ["C", 0.8333, 0.6667, 0.1645], ["C", 0.8333, 0.1667, 0.1645], ["Si", 1.0, 0.5, 0.2026], ["Si", 0.1667, 0.8333, 0.2026], ["Si", 0.0, 0.0, 0.2026], ["Si", 0.1667, 0.3333, 0.2026], ["Si", 0.3333, 0.6667, 0.2026], ["Si", 0.3333, 0.1667, 0.2026], ["Si", 0.5, 0.5, 0.2026], ["Si", 0.6667, 0.8333, 0.2026], ["Si", 0.5, 1.0, 0.2026], ["Si", 0.6667, 0.3333, 0.2026], ["Si", 0.8333, 0.6667, 0.2026], ["Si", 0.8333, 0.1667, 0.2026], ["C", 0.1667, 0.6667, 0.2153], ["C", 0.3333, 0.0, 0.2153], ["C", 0.1667, 0.1667, 0.2153], ["C", 0.3333, 0.5, 0.2153], ["C", 0.5, 0.8333, 0.2153], ["C", 0.5, 0.3333, 0.2153], ["C", 0.6667, 0.6667, 0.2153], ["C", 0.8333, 0.0, 0.2153], ["C", 0.6667, 0.1667, 0.2153], ["C", 0.8333, 0.5, 0.2153], ["C", 0.0, 0.8333, 0.2153], ["C", 0.0, 0.3333, 0.2153], ["H", 0.1667, 0.6667, 0.2369], ["H", 0.3333, 0.0, 0.2369], ["H", 0.1667, 0.1667, 0.2369], ["H", 0.3333, 0.5, 0.2369], ["H", 0.5, 0.8333, 0.2369], ["H", 0.5, 0.3333, 0.2369], ["H", 0.6667, 0.6667, 0.2369], ["H", 0.8333, 0.0, 0.2369], ["H", 0.6667, 0.1667, 0.2369], ["H", 0.8333, 0.5, 0.2369], ["H", 0.0, 0.8333, 0.2369], ["H", 0.0, 0.3333, 0.2369], ["Ca", 0.7283, 0.5208, 0.6808], ["O", 0.5315, 0.9891, 0.849], ["Ca", 0.2343, 0.0263, 0.7818], ["Ca", 0.3412, 0.8306, 0.6166], ["Si", 0.8308, 0.6798, 0.7707], ["O", 0.7055, 0.981, 0.6878], ["Ca", 0.5703, 0.0085, 0.747], ["Ca", 0.502, 0.1756, 0.8323], ["Ca", 0.4407, 0.8688, 0.6873], ["O", 0.7849, 0.8858, 0.6441], ["O", 0.1463, 0.8018, 0.9035], ["O", 0.7979, 0.8448, 0.9006], ["O", 0.479, 0.9938, 0.5847], ["O", 0.9388, 0.956, 0.8356], ["Si", 0.02, 0.8576, 0.5937], ["O", 0.0247, 0.0402, 0.9674], ["Ca", 0.437, 0.2855, 0.8973], ["O", 0.155, 0.2396, 0.615], ["O", 0.5036, 0.3366, 0.7073], ["O", 0.521, 0.4972, 0.9667], ["O", 0.1584, 0.8421, 0.5834], ["O", 0.6822, 0.6876, 0.7619], ["O", 0.3233, 0.6583, 0.5864], ["O", 0.8063, 0.6363, 0.9671], ["O", 0.6617, 0.4736, 0.9234], ["O", 0.3509, 0.48, 0.7557], ["Ca", 0.0389, 0.1405, 0.7391], ["O", 0.0331, 0.3335, 0.7223], ["Ca", 0.1503, 0.6556, 0.9397], ["O", 0.0986, 0.0206, 0.7051], ["O", 0.0133, 0.9939, 0.5793], ["Ca", 0.5073, 0.3523, 0.6125], ["O", 0.2274, 0.3975, 0.8446], ["Ca", 0.5401, 0.4255, 0.7572], ["O", 0.0865, 0.956, 0.6218], ["Ca", 0.6972, 0.6005, 0.8854], ["Ca", 0.0455, 0.5991, 0.8773], ["O", 0.9643, 0.6407, 0.6574], ["Ca", 0.9662, 0.8714, 0.668], ["Si", 0.1672, 0.2135, 0.9618], ["Ca", 0.811, 0.974, 0.938], ["O", 0.414, 0.626, 0.8157], ["O", 0.5664, 0.3598, 0.8594], ["Ca", 0.6536, 0.6979, 0.6148], ["O", 0.5064, 0.0051, 0.9662], ["Ca", 0.5848, 0.5077, 0.8268], ["O", 0.4818, 0.0771, 0.7064], ["O", 0.8273, 0.7331, 0.6996], ["O", 0.4714, 0.7677, 0.7246], ["Ca", 0.3083, 0.1077, 0.6839], ["N", 0.4932, 0.617, 0.8665], ["O", 0.8999, 0.671, 0.8614], ["Ca", 0.256, 0.535, 0.7208], ["Ca", 0.6533, 0.8884, 0.8729], ["Ca", 0.0226, 0.7829, 0.7248], ["N", 0.5597, 0.9068, 0.9164], ["Ca", 0.5011, 0.6783, 0.936], ["O", 0.415, 0.8908, 0.7781], ["Ca", 0.8856, 0.9794, 0.791], ["O", 0.6727, 0.3353, 0.587], ["O", 0.2585, 0.662, 0.8546], ["N", 0.8187, 0.1574, 0.6434], ["O", 0.4967, 0.51, 0.5858], ["O", 0.1687, 0.8377, 0.9658], ["Ca", 0.6651, 0.1384, 0.6097], ["Ca", 0.4785, 0.7086, 0.77], ["Ca", 0.1638, 0.4635, 0.6119], ["O", 0.4366, 0.5338, 0.8937], ["O", 0.0094, 0.4972, 0.5861], ["Ca", 0.2672, 0.3796, 0.7948], ["O", 0.989, 0.4945, 0.9672], ["Ca", 0.9098, 0.0661, 0.6118], ["O", 0.6891, 0.8656, 0.585], ["O", 0.5445, 0.912, 0.6431], ["O", 0.6665, 0.3499, 0.968], ["Ca", 0.3684, 0.9142, 0.8833], ["O", 0.2464, 0.9753, 0.8247], ["N", 0.8639, 0.7045, 0.5887], ["O", 0.1371, 0.6458, 0.699], ["O", 0.3296, 0.6555, 0.9652], ["O", 0.1112, 0.1561, 0.7842], ["N", 0.9886, 0.8417, 0.7714], ["Si", 0.5097, 0.008, 0.9336], ["Si", 0.3426, 0.5729, 0.8462], ["Ca", 0.9821, 0.7784, 0.8221], ["O", 0.6674, 0.5158, 0.6376], ["Ca", 0.8712, 0.3858, 0.7416], ["O", 0.8329, 0.1652, 0.965], ["Ca", 0.3644, 0.8387, 0.8203], ["O", 0.338, 0.1688, 0.6383], ["O", 0.7847, 0.5993, 0.8001], ["Ca", 0.8613, 0.5249, 0.6169], ["Si", 0.7135, 0.9851, 0.6548], ["O", 0.4382, 0.3114, 0.7996], ["O", 0.7455, 0.3275, 0.7006], ["Si", 0.2196, 0.1318, 0.6153], ["O", 0.2001, 0.1374, 0.8808], ["Ca", 0.7142, 0.8302, 0.7217], ["Ca", 0.2048, 0.9962, 0.9327], ["Si", 0.6645, 0.4918, 0.955], ["Ca", 0.1681, 0.1444, 0.8375], ["O", 0.8494, 0.1806, 0.583], ["Ca", 0.8811, 0.2346, 0.6865], ["O", 0.2016, 0.6259, 0.6456], ["O", 0.0326, 0.444, 0.9085], ["Si", 0.1289, 0.6887, 0.6677], ["O", 0.8445, 0.572, 0.7484], ["O", 0.3102, 0.1571, 0.5861], ["O", 0.2282, 0.8677, 0.6676], ["O", 0.6679, 0.8177, 0.9671], ["N", 0.4388, 0.0924, 0.9178], ["O", 0.3049, 0.1816, 0.9687], ["Ca", 0.845, 0.3388, 0.9377], ["O", 0.6178, 0.2495, 0.747], ["Ca", 0.0021, 0.8993, 0.8794], ["Ca", 0.1714, 0.3463, 0.8928], ["Si", 0.5847, 0.2468, 0.7148], ["O", 0.7933, 0.0245, 0.7517], ["O", 0.1731, 0.2334, 0.9303]]}, "definitions": "The barrier for holes is the channel's valence edge less the insulator's, and that for electrons is the insulator's conduction edge less the channel's. By our own rule, the glass's valence edge passes over one filled level for every 20 anions, which in oxides usually puts it 0.2 to 0.7 eV under the highest, and with nitrogen can put it further. Its conduction edge passes over up to as many empty levels that are spread over fewer than ten atoms.", "notes_on_the_results": {"known_limit": "Against 12 measured cases on GaN and SiC, ten of this method's conduction edges were within about 0.8 eV, as often high as low. MgO's was about 3 eV too low, and that of an oxide of Al and Ti 1.5 eV too high. So a change in the barrier for electrons between insulators was no better than predicting none. "}, "run_times": ["r²SCAN and HSE06 on the channel's crystal (8 atoms): 8 s on 16 vCPUs (Intel Xeon).", "melt, quench and vibrations of the glass with PET-MAD, 6 runs (116 atoms): 1,900 to 2,046 s each on 4 vCPUs (AMD EPYC).", "r²SCAN relaxation of the glass in the DFT code, 6 runs (116 atoms): 122 to 689 s each on 16 vCPUs (AMD EPYC, Intel Xeon).", "levels of the glass in the DFT code, once with HSE06 and twice with dielectric-dependent PBE0, 6 runs (116 atoms): 315 to 653 s each on 16 vCPUs (AMD EPYC, Intel Xeon).", "melt and quench of the insulator on the channel with PET-MAD, 10 runs (287 atoms): 526 to 1,738 s each on 16 vCPUs (AMD EPYC, Intel Xeon).", "r²SCAN relaxation of the stack in the DFT code, 10 runs (383 atoms): 188 to 873 s each on 16 vCPUs (AMD EPYC, Intel Xeon)."]}